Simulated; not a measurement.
{"formula": "AlN", "space_group": "Fm-3m", "property": "dielectric response", "method": {"name": "r²SCAN perturbation theory, at 0 K", "program": "dft", "known_error": "In our tests against measurements, in r²SCAN, electronic permittivities of main-group and closed-shell compounds were typically 4% too high (65 crystals), and static ones under 20 were 4% off (85, mostly measured at room temperature)."}, "notes": ["The indices and the reflectance, at normal incidence, hold well below the gap and above the vibrations, and the polarisability is by Clausius and Mossotti's relation.", "The listed frequencies are harmonic, at Γ and transverse, with each degenerate set given once. Stability away from Γ wasn't calculated.", "The remaining notes are on the crystal's structure and ground state.", "A real form can lie above another if it is made at high pressure or temperature. DFT can also misrank two forms, as r²SCAN puts rutile above anatase, and hcp Co above bcc.", "The gap in r²SCAN is typically 20 to 30% too narrow, by our tests."], "caution": "The crystal's structure or ground state is in some doubt; see the notes after the results.", "values": {"static_permittivity": 17.9, "electronic_permittivity": 4.75, "ionic_permittivity": 13.1, "refractive_index": 2.18, "principal_refractive_indices": [2.179, 2.179, 2.179], "birefringence": 0.0, "reflectance_below_the_gap": 0.138, "electronic_polarisability_Å3_per_formula_unit": 2.18, "static_permittivity_tensor": [[17.9, 0, 0], [0, 17.9, 0], [0, 0, 17.9]], "electronic_permittivity_tensor": [[4.75, 0, 0], [0, 4.75, 0], [0, 0, 4.75]], "born_charges_e": [{"site": "Al", "mean": 2.97}, {"site": "N", "mean": -2.97}], "infrared_active_frequencies_cm-1": [466], "permittivity_that_each_adds": [13.1], "other_optical_frequencies_cm-1": [], "highest_polar_longitudinal_frequency_cm-1": 904}, "measured": ["Measured on AlN (P63mc): electronic permittivity 4.6.", "Measured on AlN (F-43m): highest zone-centre phonon 646 cm⁻¹ (film, infrared spectroscopic ellipsometry).", "Measured on AlN (P63mc): refractive index 2.1.", "Measured on AlN (wurtzite, P63mc): refractive index 2.2 (300 K).", "Measured on AlN (phase not stated): refractive index 2.2 (visible light).", "Measured on AlN (2H, P63mc): static permittivity 8.5.", "Measured on AlN (P63mc): static permittivity 8.8 (at 10 GHz).", "Measured on AlN (wurtzite, P63mc): static permittivity 8.5 (300 K).", "Measured on AlN (P63mc): zone-centre LO phonon 916 cm⁻¹.", "Measured on AlN (P63mc): zone-centre LO phonon 893 cm⁻¹ (single crystal, 298 K, A1, Raman spectroscopy).", "Measured on AlN (hexagonal, P63mc): zone-centre LO phonon 912 cm⁻¹ (single crystal, E1, infrared spectroscopy)."], "structure": {"cell": {"a": 4.038}, "sites": [["Al", "4a", 0, 0, 0], ["N", "4b", 0.5, 0.5, 0.5]], "relaxed_in": "r²SCAN", "starting_structure": "a calculated one from the Materials Project"}, "ground_state": {"method": "r²SCAN", "program": "dft", "energy_above_hull_meV_per_atom": 169, "magnetic_order": "none"}, "notes_on_the_results": {"notes": ["The ions' part of the static permittivity comes from the vibration at 466 cm⁻¹, whose kinetic energy is 66% N and 34% Al.", "The structure's symmetry forbids piezoelectricity.", "The remaining notes are on the crystal's structure and ground state.", "The crystal lies 169 meV per atom above another structure of this formula, a measured one (COD 9008860) in space group P6_3mc."]}, "run_times": {"this_property": ["r²SCAN DFPT Γ-point phonons, permittivity and Born charges with their ground state (2 atoms, 8×8×8 k-mesh, further k-points of its own for the field's response): 5 s on 4 vCPUs (AMD EPYC)."]}}